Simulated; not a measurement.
{"series": "Core levels of the products of the adsorption of the compounds MMe3 on bare GaN(10-10)", "what_changes": "the central atom M", "about": "These values are gathered from the members' own records, and the series may have further members that aren't given here. A pair of members is compared in the methods that have both. The methods disagree on it if two put it in opposite orders, each by more than any stated margin, and it's otherwise too close to tell if one is within that margin. Signs are counted likewise. A percentage is null where the mean size is within the margin. Agreement between methods doesn't show that they're right.", "quantities": [{"quantity": "shift of the named atom's line from the free molecule's, in eV", "methods_and_checks": ["Plane-wave PAW DFT in VASP 6.6.1, as the difference of total energies with and without a core hole, corrected on a surface for the hole's periodic images. Each functional takes the same structure, which r²SCAN+rVV10 in our DFT code relaxed, mostly from a learned potential's proposal. Each element's binding energies are tied to one measured line, so the functionals' agreement on their size shows little, and it's their changes between members that test them. The runs have a frozen core, and on our test molecules r²SCAN's 2p shifts of Al, Si, P and S were on average 6 to 7% larger than all-electron PySCF's, by up to 0.6 eV, and some metals' were off by as large a share or more. A small shift whose initial- and final-state parts nearly cancel can be off by a larger one. A member with unlike atoms of an element gives the sort that its note names. Unless the quantity names an element, that atom can be of another element from one member to the next, as the one that binds comes first. Outside metals each face has its own zero, its vacuum level, so a change of binding energy between faces includes that of their potentials, and spectra wouldn't show it as it stands. Members can differ in their site and coverage, and their own records have the known errors."], "members": [{"member": "AlMe3", "note": "2p3/2 of Al in CH3Al, bonded to C, and to 2 N and Ga of the surface; counted from free AlMe3's Al bonded to 3 C; its sort is unchecked against measurements", "r²SCAN": -0.12, "HSE06": -0.13, "PBEsol": -0.2}, {"member": "GaMe3", "note": "2p3/2 of Ga in CH3Ga, bonded to C, and to 2 N and Ga of the surface; counted from free GaMe3's Ga bonded to 3 C; its sort is unchecked against measurements", "r²SCAN": -0.04, "HSE06": 0.0, "PBEsol": -0.11}, {"member": "InMe3", "note": "3d5/2 of In in CH3In, bonded to C, and to N and Ga of the surface; counted from free InMe3's In bonded to 3 C; its sort is unchecked against measurements", "r²SCAN": -0.59, "HSE06": -0.62, "PBEsol": -0.62}], "agreement": {"margin": 0.1, "all methods": {"on_each_member's_sign": {"agree": 2, "disagree": 0, "too_close_to_tell": 1}, "on_each_pair's_order": {"agree": 2, "disagree": 0, "too_close_to_tell": 1}}, "HSE06 against r²SCAN": {"on_each_member's_sign": {"agree": 2, "disagree": 0, "too_close_to_tell": 1}, "on_each_pair's_order": {"agree": 2, "disagree": 0, "too_close_to_tell": 1}, "mean_difference": 0.0, "mean_absolute_difference_as_percent_of_the_mean_size": 10.7, "mean_absolute_difference_in_changes_between_members_as_percent_of_their_mean_size": 12.7}, "PBEsol against r²SCAN": {"on_each_member's_sign": {"agree": 2, "disagree": 0, "too_close_to_tell": 1}, "on_each_pair's_order": {"agree": 2, "disagree": 0, "too_close_to_tell": 1}, "mean_difference": -0.06, "mean_absolute_difference_as_percent_of_the_mean_size": 24.0, "mean_absolute_difference_in_changes_between_members_as_percent_of_their_mean_size": 9.1}}}, {"quantity": "C 1s binding energy from the clean face's vacuum level, in eV", "methods_and_checks": ["Plane-wave PAW DFT in VASP 6.6.1, as the difference of total energies with and without a core hole, corrected on a surface for the hole's periodic images. Each functional takes the same structure, which r²SCAN+rVV10 in our DFT code relaxed, mostly from a learned potential's proposal. Each element's binding energies are tied to one measured line, so the functionals' agreement on their size shows little, and it's their changes between members that test them. The runs have a frozen core, and on our test molecules r²SCAN's 2p shifts of Al, Si, P and S were on average 6 to 7% larger than all-electron PySCF's, by up to 0.6 eV, and some metals' were off by as large a share or more. A small shift whose initial- and final-state parts nearly cancel can be off by a larger one. A member with unlike atoms of an element gives the sort that its note names. Unless the quantity names an element, that atom can be of another element from one member to the next, as the one that binds comes first. Outside metals each face has its own zero, its vacuum level, so a change of binding energy between faces includes that of their potentials, and spectra wouldn't show it as it stands. Members can differ in their site and coverage, and their own records have the known errors."], "members": [{"member": "AlMe3", "note": "1s of C in CH3, bonded to 3 H, and to Ga of the surface; its sort is unchecked against measurements", "r²SCAN": 288.4, "HSE06": 288.35, "PBEsol": 288.52}, {"member": "GaMe3", "note": "1s of C in CH3, bonded to 3 H, and to Ga of the surface; its sort is unchecked against measurements", "r²SCAN": 288.4, "HSE06": 288.36, "PBEsol": 288.5}, {"member": "InMe3", "note": "1s of C in CH3, bonded to 3 H, and to N of the surface; its sort is unchecked against measurements", "r²SCAN": 290.73, "HSE06": 290.73, "PBEsol": 290.69}], "agreement": {"margin": 0.1, "all methods": {"on_each_member's_sign": {"agree": 3, "disagree": 0}, "on_each_pair's_order": {"agree": 2, "disagree": 0, "too_close_to_tell": 1}}, "HSE06 against r²SCAN": {"on_each_member's_sign": {"agree": 3, "disagree": 0}, "on_each_pair's_order": {"agree": 2, "disagree": 0, "too_close_to_tell": 1}, "mean_difference": -0.03, "mean_absolute_difference_as_percent_of_the_mean_size": 0.0, "mean_absolute_difference_in_changes_between_members_as_percent_of_their_mean_size": 2.1}, "PBEsol against r²SCAN": {"on_each_member's_sign": {"agree": 3, "disagree": 0}, "on_each_pair's_order": {"agree": 2, "disagree": 0, "too_close_to_tell": 1}, "mean_difference": 0.06, "mean_absolute_difference_as_percent_of_the_mean_size": 0.0, "mean_absolute_difference_in_changes_between_members_as_percent_of_their_mean_size": 6.9}}}, {"quantity": "shift from the substrate's own line, of a surface atom that the species has changed, in eV", "methods_and_checks": ["Plane-wave PAW DFT in VASP 6.6.1, as the difference of total energies with and without a core hole, corrected on a surface for the hole's periodic images. Each functional takes the same structure, which r²SCAN+rVV10 in our DFT code relaxed, mostly from a learned potential's proposal. Each element's binding energies are tied to one measured line, so the functionals' agreement on their size shows little, and it's their changes between members that test them. The runs have a frozen core, and on our test molecules r²SCAN's 2p shifts of Al, Si, P and S were on average 6 to 7% larger than all-electron PySCF's, by up to 0.6 eV, and some metals' were off by as large a share or more. A small shift whose initial- and final-state parts nearly cancel can be off by a larger one. A member with unlike atoms of an element gives the sort that its note names. Unless the quantity names an element, that atom can be of another element from one member to the next, as the one that binds comes first. Outside metals each face has its own zero, its vacuum level, so a change of binding energy between faces includes that of their potentials, and spectra wouldn't show it as it stands. Members can differ in their site and coverage, and their own records have the known errors."], "members": [{"member": "AlMe3", "note": "2p3/2 of surface Ga bonded to 3 N, and to C of the species; its sort is unchecked against measurements", "r²SCAN": 0.03, "HSE06": 0.03, "PBEsol": 0.03}, {"member": "GaMe3", "note": "2p3/2 of surface Ga bonded to 3 N, and to C of the species; its sort is unchecked against measurements", "r²SCAN": -0.03, "HSE06": -0.03, "PBEsol": -0.03}, {"member": "InMe3", "note": "2p3/2 of surface Ga bonded to 3 N, and to C of the species; its sort is unchecked against measurements", "r²SCAN": -0.53, "HSE06": -0.55, "PBEsol": -0.5}], "agreement": {"margin": 0.1, "all methods": {"on_each_member's_sign": {"agree": 1, "disagree": 0, "too_close_to_tell": 2}, "on_each_pair's_order": {"agree": 2, "disagree": 0, "too_close_to_tell": 1}}, "HSE06 against r²SCAN": {"on_each_member's_sign": {"agree": 1, "disagree": 0, "too_close_to_tell": 2}, "on_each_pair's_order": {"agree": 2, "disagree": 0, "too_close_to_tell": 1}, "mean_difference": -0.00667, "mean_absolute_difference_as_percent_of_the_mean_size": 3.4, "mean_absolute_difference_in_changes_between_members_as_percent_of_their_mean_size": 3.6}, "PBEsol against r²SCAN": {"on_each_member's_sign": {"agree": 1, "disagree": 0, "too_close_to_tell": 2}, "on_each_pair's_order": {"agree": 2, "disagree": 0, "too_close_to_tell": 1}, "mean_difference": 0.01, "mean_absolute_difference_as_percent_of_the_mean_size": 5.1, "mean_absolute_difference_in_changes_between_members_as_percent_of_their_mean_size": 5.4}}}]}